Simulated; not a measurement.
{"fragment": "TiCpCl", "formula": "TiC5H5Cl", "abbreviations": {"Cp": "cyclopentadienyl, C5H5"}, "face": "Ti₅Si₃(0001)", "about": "Part of a network of reactions for the thermal atomic layer deposition of Ti5Si3 on itself. The slab was cut from the crystal at rev-vdW-DF2's lattice (a = 7.444, c = 5.105 Å), and is 7.7 Å thick, with its lowest 53% of atoms held and Si and Ti outermost. In rev-vdW-DF2 it had the lowest surface energy of 13 endings of 3 low-index faces that aren't polar, each in its smallest cell, at chemical potentials midway between those of the film's equilibria with its two neighbouring solids. It's a magnet in rev-vdW-DF2, with up to 0.3 μB on an atom, and the learned potentials that proposed its structures take no spin. In rev-vdW-DF2's tests of this slab with Cl, CO and an adatom, a finer k-mesh than the energies' moved an energy of adsorption by up to 0.005 eV (0.2%), and more held layers by 0.08 eV (3.8%), where the percentages are of those energies' mean size. The moments lie in the slab's held underside, and the calculated crystal has none. They vary by a few μB a cell with the method and the k-mesh, at little cost in energy. r²SCAN+rVV10 would make the clean slab a stronger magnet, and 10 meV an atom lower than without spin, but that state isn't used.", "method": "Plane-wave PAW DFT. rev-vdW-DF2 made the structures and vibrations, from starts that learned potentials proposed, and r²SCAN+rVV10, optB88-vdW and RPBE are single points on those structures. optB88-vdW is close kin to rev-vdW-DF2, so their agreement shows little, and RPBE has no dispersion, so it binds large fragments too weakly. A star marks what is adsorbed. Each fragment is alone in its cell on a clean face, where a film that grows is crowded and rough. Energies are electronic, with no zero-point energy unless they say so. The slab is Ti54Si36, with its lowest 48 atoms held, in a cell of 1.44 nm² by 25 Å, with a dipole correction. Its k-mesh is 2×2 shifted for structures and 3×3 shifted for energies, which are extrapolated from a Gaussian smearing of 0.2 eV. Each energy had a search for lower electronic states. rev-vdW-DF2's also tested for a magnet, and the other methods have spin only where it found one. Free molecules and solids were relaxed in rev-vdW-DF2 too, in cells and meshes of their own, and each method has one cutoff for them and the slab. Atoms count as bonded within 1.22 times the sum of their covalent radii plus 0.1 Å, and hollows of different stacking aren't told apart. Wavenumbers are with the slab held still, so by the reduced mass the stretch of a bond to one of its atoms is too low, by up to about half where that atom is much the lighter.", "search": "The learned potential PET-MAD relaxed 112 starts, which were made by docking it at random sites. It then tried 96 changes to the lowest. Another learned potential relaxed 144 more starts. DFT relaxed 5 of the proposed structures.", "known_errors": ["Against 9 binding energies of H, O and small molecules on Ru, Rh and Ir, derived from measurements, the mean absolute error was 0.33 eV (29% of the mean size) in rev-vdW-DF2, 0.49 (43%) in r²SCAN+rVV10, 0.33 (29%) in optB88-vdW and 0.29 (25%) in RPBE. In rev-vdW-DF2, all of them were too strong. RPBE's error is mostly that of NH₃ and two alkanes, which it binds too weakly or not at all. In rev-vdW-DF2, 7 differences between them of over 0.2 eV (0.61 on average) were 25% off, and 100% had the right sign. So rev-vdW-DF2 missed our pass mark (0.2 eV and 25%, with differences under 50% off and 85% right in sign). Trends between faces are barely tested. No measured case had a halogen, a precursor or a large ligand, or was on Mo or a compound.", "In all 26 whole reactions that were checked against tabulated enthalpies (of metal halides, carbonyls and RuO₄), all four methods put the way from the gaseous precursor to the film too far uphill, by a mean 1.6 to 1.9 eV a molecule (47% to 57% of the mean size). Their spread doesn't show this error, and how it's shared among the steps is unknown.", "A random 75 early fragments were searched again, about three times as hard and from another seed. In rev-vdW-DF2 that found a state over 0.1 eV lower (3% of a mean formation energy) in 6 of them, by at most 0.8 eV. The larger ones among them had had about 50 to 65 starts on PET-MAD, where later ones have 112."], "first_starts_that_became_something_else_on_PET-MAD": {"Ti(Cp)* + Cl*": 13, "Ti(cyclo[CCCHCHCH])Cl* + 2 H*": 1, "TiH(cyclo[CCHCHCHCH])Cl*": 1}, "formation_energy_eV": {"reaction": "Ti(solid) + 5 CH4(g) + HCl(g) → TiCpCl* + 8 H2(g)", "rev-vdW-DF2": 1.0, "r²SCAN+rVV10": 1.46, "optB88-vdW": 1.0, "RPBE": 3.26, "range": "2.26 eV, 135% of their mean size (0.46 eV without RPBE)", "signs": "agree"}, "in_rev-vdW-DF2": {"bonded": "Ti to 2 Si and 3 Ti; C to 1 Ti (×2); C to 3 Ti; H to 1 Ti; Cl to 1 Ti", "bonds_to_the_slab_Å": {"Ti1–Si(s)": [2.46, 2.74], "Ti1–Ti(s)": [2.75, 2.83, 3.15], "C2–Ti(s)": [2.24], "C8–Ti(s)": [2.25], "C10–Ti(s)": [2.36, 2.44, 2.46], "H11–Ti(s)": [2.12], "Cl12–Ti(s)": [2.43]}, "own_bonds_Å": {"Ti1–C2": 2.42, "Ti1–C4": 2.21, "C2–C4": 1.47, "C4–C6": 1.42, "C6–C8": 1.4, "C2–C10": 1.54, "C8–C10": 1.5, "Ti1–Cl12": 2.47}, "bader_charge_e": -0.65, "bader_charges_e": {"Ti1": 1.26, "C2": -0.37, "C4": -0.25, "C6": -0.01, "C8": -0.25, "C10": -0.46, "Cl12": -0.69}, "work_function_eV": {"clean": 4.54, "with_it": 4.2}, "d_band_centre_of_the_bonded_atoms_when_clean_eV": 1.0, "moment_of_the_cell_μB": {"clean": 2.07, "with_it": 3.07}, "largest_move_of_a_slab_atom_Å": 0.32, "wavenumbers_cm-1": "84 105 123 158 192 201 234 242 258 283 306 349 533 541 554 642 725 774 802 863 886 900 988 1033 1043 1056 1087 1209 1273 1353 1399 2591 3000 3009 3022 3111", "poses_and_their_eV_above_it_on_the_structures_mesh": [["Ti to 2 Si and 3 Ti; C to 1 Ti (×2); C to 3 Ti; H to 1 Ti; Cl to 1 Ti", 0.0], ["Ti to 3 Si and 3 Ti; C to 1 Ti (×2); C to 3 Ti; Cl to 1 Ti", 0.1], ["Ti to 3 Si and 3 Ti; C to 1 Ti; H to 1 Ti; Cl to 1 Ti", 0.25], ["Ti to 3 Si and 3 Ti; C to 1 Ti; Cl to 1 Ti", 0.31], ["Ti to 1 Si and 3 Ti; C to 1 Ti (×2); C to 3 Ti; H to 1 Ti; Cl to 1 Ti", 0.31]], "structure_Å": "Ti1 0.00 0.00 1.42; C2 -2.18 0.85 2.04; H3 -2.21 1.92 2.31; C4 -1.57 -0.11 2.97; H5 -0.93 0.17 3.82; C6 -2.35 -1.29 2.95; H7 -2.12 -2.19 3.52; C8 -3.48 -1.13 2.15; H9 -4.38 -1.76 2.24; C10 -3.49 0.23 1.52; H11 -4.39 0.84 1.83; Cl12 1.04 -2.00 2.42; Ti(s) 0.67 0.23 -1.23; Ti(s) 1.16 -2.59 0.07; Ti(s) -2.08 1.02 -0.19; Si(s) -1.10 -1.34 -0.32; Si(s) 0.32 2.41 0.16; Ti(s) -3.62 -1.64 -0.04; Ti(s) -5.10 1.03 -0.16"}, "doubts": ["Some of these results are doubtful; see the notes after them."], "notes_on_the_results": {"doubts": ["It has no spin in r²SCAN+rVV10, which would make the slab a stronger magnet. Its energy includes rev-vdW-DF2's change with spin less the clean slab's, of -0.04 eV.", "It had the program's warning on its electronic state: unconfirmed state."]}, "run_times": ["a search for a fragment's poses with the learned potential PET-MAD (102 atoms): 1,143 s on 16 vCPUs (AMD EPYC).", "relaxations with a learned potential, and not DFT (102 atoms): 42 s on one shared H100.", "rev-vdW-DF2 relaxation of a slab, 6 runs (90 to 102 atoms): 360 to 1,215 s each on 16 vCPUs (AMD EPYC, Intel Xeon).", "rev-vdW-DF2 single point on a slab, with a search for lower electronic states, 4 runs (90 to 102 atoms): 38 to 9,352 s each on 16 vCPUs (AMD EPYC, Intel Xeon).", "r²SCAN+rVV10 single point on a slab, with a search for lower electronic states, 2 runs (90 to 102 atoms): 334 to 637 s each on 16 vCPUs (Intel Xeon).", "optB88-vdW single point on a slab, with a search for lower electronic states (90 atoms): 889 s on 16 vCPUs (AMD EPYC).", "RPBE single point on a slab, with a search for lower electronic states (90 atoms): 1,175 s on 16 vCPUs (AMD EPYC).", "rev-vdW-DF2 single point on a slab, with a search for lower electronic states, 2 runs (102 atoms): 1,072 to 2,447 s each on 32 vCPUs (AMD EPYC, Intel Xeon).", "rev-vdW-DF2 force constants of an adsorbate by finite differences in the DFT code, 2 runs (102 atoms): 1,967 to 3,735 s each on 16 vCPUs (AMD EPYC, Intel Xeon).", "optB88-vdW single point on a slab, with a search for lower electronic states (102 atoms): 483 s on 32 vCPUs (AMD EPYC).", "RPBE single point on a slab, with a search for lower electronic states (102 atoms): 327 s on 32 vCPUs (AMD EPYC)."]}